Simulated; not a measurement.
{"series": "Hyperfine couplings: oxygen vacancies in amorphous In₂O₃", "what_changes": "the site", "about": "These values are gathered from the members' own records, and the series may have further members that aren't given here. A pair of members is compared in the methods that have both. The methods disagree on it if two put it in opposite orders, each by more than any stated margin, and it's otherwise too close to tell if one is within that margin. Signs are counted likewise. A percentage is null where the mean size is within the margin. Agreement between methods doesn't show that they're right.", "quantities": [{"quantity": "the standard deviation of the whole ESR pattern at charge +1, in mT", "methods_and_checks": ["Plane-wave PAW DFT in VASP 6.6.1, with the potentials In_d, Ga_d_GW, Zn, O and H, at 450 eV, in a periodic amorphous cell of about 72 metal atoms, made self-consistent at the one k-point (¼, ¼, ¼). Each run begins with a rough one in PBEsol, which in a charged cell gives a BRMIX warning, as it starts from neutral atoms. Every run is a single point at a structure that r²SCAN relaxed in our DFT code, in a cell that a learned potential had quenched. A defect's structure is a minimum from a search about one site. It needn't be the lowest there, nor its charge the stable one. The cell has one defect for about 100 O, and a uniform background cancels any charge. Its O are matched to the perfect film's by the least movement, which also names any vacant site, and a distance from the defect is from the nearest of that site and its H. r²SCAN and LAK are meta-GGAs, and HSE06 is a screened hybrid. A hyperfine coupling, as ESR or ENDOR sees it, is between the cell's one unpaired electron and a nucleus, with the atoms at rest, scalar relativity and no spin–orbit coupling. It has an isotropic (Fermi contact) part and a dipolar one, and its principal values include both. The core's polarisation is included for O, and left out for the metals. The nuclear g-factors are 5.586 for ¹H, −0.758 for ¹⁷O, 1.231 for ¹¹⁵In, 1.344 for ⁶⁹Ga and 0.350 for ⁶⁷Zn, from PySCF's table. An atom's spin is that within its own sphere, so the atoms' spins add up to less than one, and H's small sphere holds only about 37% of a neutral H atom's. The spread is the share of the atoms over which the spin lies, by the participation ratio of their spins' sizes. The pattern's standard deviation is that in field of all the ESR lines together, resolved splittings included, from the couplings of all the cell's In, Ga and H, taken as those isotopes, over all directions, at a g of 2 and in a much greater field. It isn't one line's width, and where one nucleus gives most of it, ESR may see separate lines. In, Ga and Zn count as bonded to O within 2.65, 2.35 and 2.5 Å, and to H within 2.45, 2.2 and 2.25, and H to O within 1.3. Such a form is almost never the stable one, and many sites have none. Of about 2,100, 99% lay over the mean of the two neighbouring charges in HSE06, and a neutral H atom by 1.7 to 3.2 eV. In eight small radicals in r²SCAN, each element's largest principal values were on average within 3% of those of PySCF with all electrons. In another, whose spin lies in a p orbital of O, r²SCAN's isotropic part there was 50% too large, and HSE06's 4%. At a Zn with spin in its d shell, the core's term that is left out can exceed the isotropic coupling. In six defects' cells in r²SCAN, four k-points moved the largest isotropic coupling by at most 3%, though in three the gap closed, so a larger cell, which wasn't tried, might not hold the electron so. LAK's and HSE06's values are at r²SCAN's structure, and would differ at their own. No second code has repeated a film. Against the largest principal values at ten nuclei, of interstitial Zn in ZnSe, H in CaF₂, muonium in MgO and the radicals ZnH, GaO and InO, HSE06's median miss was 5%, with eight within 30%, which passes our bars of 15% and three quarters. r²SCAN's was 5%, and LAK's 6%. But the only Ga and In among them, in GaO and InO, were 46 and 68% too small in HSE06, 30 and 44% in r²SCAN, and 10 and 12% in LAK. We found no measured coupling of a vacancy, or in a film."], "members": [{"member": "cell 1, site 115", "r²SCAN": 227.4, "LAK": 221.8, "HSE06": 245.4}, {"member": "cell 2, site 110", "note": "Its form is shallow in r²SCAN, and may ionise in a larger cell.", "r²SCAN": 271.3, "LAK": 270.7, "HSE06": 292.8}, {"member": "cell 2, site 161", "note": "Its form is shallow in r²SCAN, and may ionise in a larger cell.", "r²SCAN": 357.0, "LAK": 372.9, "HSE06": 386.5}, {"member": "cell 4, site 116", "note": "Its form is shallow in r²SCAN, and may ionise in a larger cell.", "r²SCAN": 225.8, "LAK": 235.9, "HSE06": 243.3}, {"member": "cell 6, site 162", "note": "Its form is shallow in r²SCAN, and may ionise in a larger cell.", "r²SCAN": 341.5, "LAK": 351.0, "HSE06": 370.7}, {"member": "cell 6, site 78", "note": "Its form is shallow in r²SCAN, and may ionise in a larger cell.", "r²SCAN": 201.7, "LAK": 200.8, "HSE06": 216.1}], "agreement": {"margin": 1.0, "all methods": {"on_each_member's_sign": {"agree": 6, "disagree": 0}, "on_each_pair's_order": {"agree": 14, "disagree": 1}}, "LAK against r²SCAN": {"on_each_member's_sign": {"agree": 6, "disagree": 0}, "on_each_pair's_order": {"agree": 14, "disagree": 1}, "mean_difference": 4.73, "mean_absolute_difference_as_percent_of_the_mean_size": 2.6, "mean_absolute_difference_in_changes_between_members_as_percent_of_their_mean_size": 12.9}, "HSE06 against r²SCAN": {"on_each_member's_sign": {"agree": 6, "disagree": 0}, "on_each_pair's_order": {"agree": 15, "disagree": 0}, "mean_difference": 21.7, "mean_absolute_difference_as_percent_of_the_mean_size": 8.0, "mean_absolute_difference_in_changes_between_members_as_percent_of_their_mean_size": 9.8}}}, {"quantity": "¹¹⁵In's isotropic coupling at the metal with the most spin at charge +1, in MHz", "methods_and_checks": ["Plane-wave PAW DFT in VASP 6.6.1, with the potentials In_d, Ga_d_GW, Zn, O and H, at 450 eV, in a periodic amorphous cell of about 72 metal atoms, made self-consistent at the one k-point (¼, ¼, ¼). Each run begins with a rough one in PBEsol, which in a charged cell gives a BRMIX warning, as it starts from neutral atoms. Every run is a single point at a structure that r²SCAN relaxed in our DFT code, in a cell that a learned potential had quenched. A defect's structure is a minimum from a search about one site. It needn't be the lowest there, nor its charge the stable one. The cell has one defect for about 100 O, and a uniform background cancels any charge. Its O are matched to the perfect film's by the least movement, which also names any vacant site, and a distance from the defect is from the nearest of that site and its H. r²SCAN and LAK are meta-GGAs, and HSE06 is a screened hybrid. A hyperfine coupling, as ESR or ENDOR sees it, is between the cell's one unpaired electron and a nucleus, with the atoms at rest, scalar relativity and no spin–orbit coupling. It has an isotropic (Fermi contact) part and a dipolar one, and its principal values include both. The core's polarisation is included for O, and left out for the metals. The nuclear g-factors are 5.586 for ¹H, −0.758 for ¹⁷O, 1.231 for ¹¹⁵In, 1.344 for ⁶⁹Ga and 0.350 for ⁶⁷Zn, from PySCF's table. An atom's spin is that within its own sphere, so the atoms' spins add up to less than one, and H's small sphere holds only about 37% of a neutral H atom's. The spread is the share of the atoms over which the spin lies, by the participation ratio of their spins' sizes. The pattern's standard deviation is that in field of all the ESR lines together, resolved splittings included, from the couplings of all the cell's In, Ga and H, taken as those isotopes, over all directions, at a g of 2 and in a much greater field. It isn't one line's width, and where one nucleus gives most of it, ESR may see separate lines. In, Ga and Zn count as bonded to O within 2.65, 2.35 and 2.5 Å, and to H within 2.45, 2.2 and 2.25, and H to O within 1.3. Such a form is almost never the stable one, and many sites have none. Of about 2,100, 99% lay over the mean of the two neighbouring charges in HSE06, and a neutral H atom by 1.7 to 3.2 eV. In eight small radicals in r²SCAN, each element's largest principal values were on average within 3% of those of PySCF with all electrons. In another, whose spin lies in a p orbital of O, r²SCAN's isotropic part there was 50% too large, and HSE06's 4%. At a Zn with spin in its d shell, the core's term that is left out can exceed the isotropic coupling. In six defects' cells in r²SCAN, four k-points moved the largest isotropic coupling by at most 3%, though in three the gap closed, so a larger cell, which wasn't tried, might not hold the electron so. LAK's and HSE06's values are at r²SCAN's structure, and would differ at their own. No second code has repeated a film. Against the largest principal values at ten nuclei, of interstitial Zn in ZnSe, H in CaF₂, muonium in MgO and the radicals ZnH, GaO and InO, HSE06's median miss was 5%, with eight within 30%, which passes our bars of 15% and three quarters. r²SCAN's was 5%, and LAK's 6%. But the only Ga and In among them, in GaO and InO, were 46 and 68% too small in HSE06, 30 and 44% in r²SCAN, and 10 and 12% in LAK. We found no measured coupling of a vacancy, or in a film."], "members": [{"member": "cell 1, site 115, In 6 (4 O)", "r²SCAN": 1919.0, "LAK": 1889.0, "HSE06": 2079.0}, {"member": "cell 2, site 110, In 15 (4 O)", "note": "Its form is shallow in r²SCAN, and may ionise in a larger cell.", "r²SCAN": 2247.0, "LAK": 2282.0, "HSE06": 2439.0}, {"member": "cell 2, site 161, In 43 (3 O)", "note": "Its form is shallow in r²SCAN, and may ionise in a larger cell.", "r²SCAN": 3465.0, "LAK": 3626.0, "HSE06": 3754.0}, {"member": "cell 4, site 116, In 39 (4 O)", "note": "Its form is shallow in r²SCAN, and may ionise in a larger cell.", "r²SCAN": 2028.0, "LAK": 2178.0, "HSE06": 2202.0}, {"member": "cell 6, site 162, In 53 (4 O)", "note": "Its form is shallow in r²SCAN, and may ionise in a larger cell.", "r²SCAN": 3306.0, "LAK": 3406.0, "HSE06": 3590.0}, {"member": "cell 6, site 78, In 64 (4 O)", "note": "Its form is shallow in r²SCAN, and may ionise in a larger cell.", "r²SCAN": 1735.0, "LAK": 1753.0, "HSE06": 1871.0}], "agreement": {"margin": 10.0, "all methods": {"on_each_member's_sign": {"agree": 6, "disagree": 0}, "on_each_pair's_order": {"agree": 15, "disagree": 0}}, "LAK against r²SCAN": {"on_each_member's_sign": {"agree": 6, "disagree": 0}, "on_each_pair's_order": {"agree": 15, "disagree": 0}, "mean_difference": 72.3, "mean_absolute_difference_as_percent_of_the_mean_size": 3.4, "mean_absolute_difference_in_changes_between_members_as_percent_of_their_mean_size": 10.9}, "HSE06 against r²SCAN": {"on_each_member's_sign": {"agree": 6, "disagree": 0}, "on_each_pair's_order": {"agree": 15, "disagree": 0}, "mean_difference": 206.0, "mean_absolute_difference_as_percent_of_the_mean_size": 8.4, "mean_absolute_difference_in_changes_between_members_as_percent_of_their_mean_size": 8.9}}}]}